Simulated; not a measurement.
{"formula": "Tl2NiI6", "space_group": "C2/m", "property": "relaxed structure and formation energy", "method": {"name": "r²SCAN+U+rVV10 (U = 2.4 eV on Ni)", "program": "our DFT code", "known_error": "On oxides and halides with a U in our tests, it missed measured formation enthalpies by 0.03 eV per atom and volumes by 2% on average. Its competing phases and elements may have used any of our builds. Put on one zero, their energies agreed within 0.13 meV per atom in nine of ten, but about one magnetic run in fifty ended in another state."}, "notes": ["A learned potential took the relaxation's first steps, and DFT finished it. No distortion of lower symmetry was looked for, except any that an order of spins or orbitals brings, so the crystal may be unstable against one.", "The values with spin–orbit coupling rest on a further run, with no atom moved and the spins started along c. All the others leave it out. In our tests on six compounds, our DFT code and VASP differed by 0.01 eV per atom on average in the coupling's effect on the formation energy.", "The hull is built from a list of measured and predicted phases of these elements, in the same method. Most of those were relaxed by a learned potential and then loosely by DFT, which in a few left the potential's cell as it was.", "The energies of the metals with a U, and of O₂, F₂ and Cl₂, each have a shift that is fitted to measured formation enthalpies.", "The states at the Fermi level are averaged over about 0.1 eV.", "A label such as I1 counts that element's sites, in the structure's order.", "The formation energy is relative to hcp Tl, Ni's fitted energy and solid I₂.", "Our list of phases has no other structure of this formula, so none was compared.", "r²SCAN+U+rVV10 can choose the wrong magnetic order, or give one to a crystal that really has none."], "caution": "Some of these results are doubtful; see the notes after them.", "values": {"formation_energy_eV_per_atom": -0.307, "energy_above_hull_meV_per_atom": 118, "band_gap_eV": 0.0, "states_at_fermi_level_per_eV_per_atom": 0.49, "unenhanced_sommerfeld_coefficient_mJ_per_K2_per_mol_of_atoms": 1.15, "density_g_per_cm3": 6.54, "volume_Å3_per_atom": 34.67, "magnetic_order": "ferrimagnetic", "kind_of_order_is_decided_in_this_method": true, "net_moment_μB_per_formula_unit": 0.14, "formation_energy_with_spin_orbit_eV_per_atom": -0.278, "band_gap_with_spin_orbit_eV": 0.0, "states_at_fermi_level_with_spin_orbit_per_eV_per_atom": 0.59, "dimensions_of_bonding": 3, "is_polar": false, "nearest_neighbours_Å": {"Ni–I": 2.66, "Tl–I": 3.55}, "neighbours": {"Tl": "11 I at 3.55 to 4.01 Å [1 more I at 4.43 Å]", "Ni": "6 I (4 at 2.66 and 2 at 2.67 Å) [NiI₆ octahedron]", "I1": "1 Ni at 2.67 Å and 3 Tl (1 at 3.55 and 2 at 3.87 Å)", "I2": "1 Ni at 2.66 Å and 4 Tl at 3.60 to 4.01 Å"}, "lowest_mixture_of_other_formulas": [{"formula": "TlI3", "space_group": "Pnma", "share_of_atoms": 0.444, "formation_energy_eV_per_atom": -0.383, "structure_is_from": "the Materials Project"}, {"formula": "NiI2", "space_group": "R-3m", "share_of_atoms": 0.333, "formation_energy_eV_per_atom": -0.283, "structure_is_from": "the Materials Project"}, {"formula": "TlI", "space_group": "Cmcm", "share_of_atoms": 0.222, "formation_energy_eV_per_atom": -0.724, "structure_is_from": "the Materials Project"}], "energy_above_that_mixture_meV_per_atom": 118}, "structure": {"cell": {"a": 12.723, "b": 7.706, "c": 7.979, "beta": 127.08}, "sites": [["Tl", "4i", 0.2512, 0, 0.7416], ["Ni", "2a", 0, 0, 0], ["I", "4i", 0.259, 0, 0.3048], ["I", "8j", 0.0297, 0.2418, 0.7944]], "relaxed_in": "r²SCAN+U+rVV10 (U = 2.4 eV on Ni)", "before_relaxation": {"source": "a calculated one from the Alexandria database", "space_group": "C2/m", "cell": {"a": 12.944, "b": 7.785, "c": 8.229, "beta": 126.76}, "sites": [["Tl", "4i", 0.2544, 0, 0.7451], ["Ni", "2a", 0, 0, 0], ["I", "4i", 0.2491, 0, 0.2988], ["I", "8j", 0.0353, 0.2386, 0.81]]}}, "notes_on_the_results": {"notes": ["Through its 11 I, Tl shares faces with 4 Tl and 3 Ni, edges with 2 Tl and 1 Ni, and corners with 10 Tl. Through its 6 I, Ni shares faces with 6 Tl, and edges with 2 Tl.", "Occupations of the d shells' natural orbitals, out of 1 for each spin, with U = 2.4 eV on Ni: Ni, majority 1.00 × 3, 0.94, 0.92 and minority 0.99 × 3, 0.39, 0.36.", "The electrons with a U may settle in several states, and this is the lowest that a search found in this cell.", "The crystal comes out as a metal with its U, which suits insulators: a U favours moments, and an order of charges or orbitals that would open a gap can be missed."]}, "run_times": {"relaxation_and_ground_state": ["The learned potential PET-OMat, first guess at the structure, which DFT may not use (9 atoms): 10 s on 4 vCPUs (AMD EPYC).", "Our DFT code, r²SCAN+U+rVV10 single point, 13 runs (9 atoms): from 14 s (16 k-points, spin-polarised, light settings) to 30 s (3×3×3 k-mesh, spin-polarised) on 4 vCPUs (Intel Xeon), summing to 4.5 min.", "Our DFT code, r²SCAN+U+rVV10 single point, 8 runs (spin-polarised, light settings): from 13 s (9 atoms, 100 k-points) to 48 s (36 atoms, 25 k-points) on 16 vCPUs (Intel Xeon), summing to 3.4 min.", "Our DFT code, r²SCAN+U+rVV10 search for the lowest filling of the orbitals, 2 runs (9 atoms, 2×2×2 k-mesh, spin-polarised, light settings): 50 to 55 s each on 4 vCPUs (Intel Xeon).", "Our DFT code, r²SCAN+U+rVV10 relaxation, 6 runs (spin-polarised): from 2.0 min (18 atoms, 147 k-points, 6 steps) to 8.9 min (36 atoms, 96 k-points, 6 steps) on 16 vCPUs (Intel Xeon), summing to 22 min.", "Our DFT code, r²SCAN+U+rVV10 relaxation, out of memory (36 atoms, 100 k-points, spin-polarised): 10 s on 32 vCPUs (Intel Xeon).", "Our DFT code, r²SCAN+U+rVV10 single point (36 atoms, 100 k-points, spin-polarised): 40 min on 32 vCPUs (Intel Xeon).", "Our DFT code, r²SCAN+U+rVV10 single point with band energies, 3 runs (9 atoms, 384 k-points, spin-polarised): from 30 s (bands at 15 k-points) to 1.9 min (bands at 206 k-points) on 16 vCPUs (Intel Xeon), summing to 3.5 min.", "Our DFT code, r²SCAN+U+rVV10 single point with density of states (9 atoms, 4×4×4 k-mesh, 8×8×8 k-mesh for the density of states, spin-polarised): 13 s on 16 vCPUs (AMD EPYC).", "Our DFT code, r²SCAN+U+rVV10+SOC single point with density of states (9 atoms, 4×4×4 k-mesh, 8×8×8 k-mesh for the density of states): 2.7 min on 16 vCPUs (Intel Xeon).", "Together these used 30 vCPU-hours."]}}